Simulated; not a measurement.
{"formula": "Ag6NiBr12", "space_group": "R-3", "property": "relaxed structure and formation energy", "method": {"name": "r²SCAN+U+rVV10 (U = 2.4 eV on Ni)", "program": "dft", "known_error": "On oxides and halides with a U in our tests, it missed measured formation enthalpies by 0.03 eV per atom and volumes by 2% on average."}, "notes": ["A learned potential took the relaxation's first steps, and DFT finished it. No distortion of lower symmetry was looked for, except any that an order of spins or orbitals brings, so the crystal may be unstable against one.", "The hull is built from a list of measured and predicted phases of these elements, in the same method. Most of those were relaxed by a learned potential and then loosely by DFT, which in a few left the potential's cell as it was.", "The energies of the metals with a U, and of O₂, F₂ and Cl₂, each have a shift that is fitted to measured formation enthalpies.", "The states at the Fermi level are averaged over about 0.1 eV.", "A label such as Br1 counts that element's sites, in the structure's order.", "The formation energy is relative to fcc Ag, Ni's fitted energy and solid Br₂.", "Our list of phases has no other structure of this formula, so none was compared.", "r²SCAN+U+rVV10 can choose the wrong magnetic order, or give one to a crystal that really has none."], "caution": "Some of these results are doubtful; see the notes after them.", "values": {"formation_energy_eV_per_atom": -0.345, "energy_above_hull_meV_per_atom": 53, "band_gap_eV": 0.0, "states_at_fermi_level_per_eV_per_atom": 0.48, "unenhanced_sommerfeld_coefficient_mJ_per_K2_per_mol_of_atoms": 1.12, "density_g_per_cm3": 5.57, "volume_Å3_per_atom": 26.12, "magnetic_order": "antiferromagnetic", "kind_of_order_is_decided_in_this_method": false, "net_moment_μB_per_formula_unit": 0.0, "dimensions_of_bonding": 3, "is_polar": false, "nearest_neighbours_Å": {"Ni–Br": 2.55, "Ag–Br": 2.59}, "neighbours": {"Ag": "6 Br (5 at 2.59 to 2.89 and 1 at 3.42 Å) [1 more Br at 3.87 Å]", "Ni": "6 Br at 2.55 Å [NiBr₆ octahedron]", "Br1": "3 Ag (1 at 2.59, 1 at 2.60 and 1 at 2.81 Å)", "Br2": "1 Ni at 2.55 Å and 3 Ag (1 at 2.66, 1 at 2.89 and 1 at 3.42 Å)"}, "lowest_mixture_of_other_formulas": [{"formula": "Ag3Br4", "space_group": "C2/m", "share_of_atoms": 0.737, "formation_energy_eV_per_atom": -0.397, "structure_is_by_analogy": true}, {"formula": "NiBr2", "space_group": "R-3m", "share_of_atoms": 0.158, "formation_energy_eV_per_atom": -0.666, "structure_is_from": "the Materials Project"}, {"formula": "Br2", "share_of_atoms": 0.105}], "energy_above_that_mixture_meV_per_atom": 53}, "structure": {"cell": {"a": 11.597, "c": 12.781}, "sites": [["Ag", "18f", 0.0342, 0.2696, 0.6709], ["Ni", "3a", 0, 0, 0], ["Br", "18f", 0.0127, 0.1896, 0.375], ["Br", "18f", -0.0006, 0.1794, 0.8852]], "relaxed_in": "r²SCAN+U+rVV10 (U = 2.4 eV on Ni)", "before_relaxation": {"source": "a calculated one from the Alexandria database", "space_group": "R-3", "cell": {"a": 11.392, "c": 15.883}, "sites": [["Ag", "18f", 0.0417, 0.2684, 0.6674], ["Ni", "3a", 0, 0, 0], ["Br", "18f", 0.0257, 0.1995, 0.3838], ["Br", "18f", 0.0834, 0.2025, 0.9083]]}}, "notes_on_the_results": {"notes": ["The crystal's relaxation moved far from the starting structure.", "The crystal's strongest bonds, judged by their lengths, formed layers before its relaxation, and now form a three-dimensional network. A bond that joins them, Ag–Br, has shortened from 3.97 to 2.89 Å.", "The magnetic order is undecided, since the lowest states are too close to rank with confidence.", "Occupations of the d shells' natural orbitals, out of 1 for each spin, with U = 2.4 eV on Ni: Ni, majority 1.00 × 3, 0.99 × 2 and minority 1.00 × 2, 0.99, 0.21 × 2.", "The electrons with a U may settle in several states, and this is the lowest that a search found in this cell.", "The crystal comes out as a metal with its U, which suits insulators: a U favours moments, and an order of charges or orbitals that would open a gap can be missed."]}, "run_times": {"relaxation_and_ground_state": ["The learned potential PET-OMat, first guess at the structure, which DFT may not use (19 atoms): 12 s on 4 vCPUs (AMD EPYC).", "r²SCAN+U+rVV10 single point, 30 runs: from 7 s (19 atoms, 54 k-points, light settings) to 2.6 min (19 atoms, 54 k-points, spin-polarised, light settings) on 16 vCPUs, summing to 24 min.", "r²SCAN+U+rVV10 search for the lowest filling of the orbitals, 2 runs (4 k-points, spin-polarised, light settings): 23 s (19 atoms) and 62 s (38 atoms) on 4 vCPUs (AMD EPYC).", "r²SCAN+U+rVV10 relaxation, 2 runs (19 atoms, 81 k-points, spin-polarised): 65 s (2 steps) and 7.8 min (19 steps) on 16 vCPUs (AMD EPYC).", "r²SCAN+U+rVV10 single point with band energies (38 atoms, 98 k-points, bands at 40 k-points, spin-polarised): 6.6 min on 16 vCPUs (Intel Xeon).", "Together these used 11 vCPU-hours."]}}